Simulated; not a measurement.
{"formula": "Ba3U2VO9", "space_group": "P-3m1", "property": "refractive index and optical absorption", "method": {"name": "r²SCAN+U by independent particles, moved to HSE06's gap, without excitons, local fields, phonons or spin–orbit coupling", "program": "dft", "known_error": "We have no test on magnets, and in our tests on 54 other crystals with direct gaps over 1.2 eV, it missed the refractive index measured below the gap by 3% on average."}, "notes": ["In a magnet one shift for all transitions is crude, and those within an ion's own shell, which colour many such crystals, are missing. With uranium, spin–orbit coupling could lower the edge by anything from almost nothing to about 1.2 eV, and no value from this spectrum is corrected for that. If p, d or f levels of uranium form a band edge, spin–orbit coupling mixes them, which can brighten a weak or forbidden transition, though not one that parity forbids. r²SCAN+U misplaces the f levels of uranium, so the transitions from or to them are unreliable.", "Spin–orbit coupling, which is left out, splits a partly filled f shell, and may change the gap and this spectrum markedly.", "HSE06 can hold up moments and open a false gap in a compound that is really a metal, as many with one d electron or a mixed valence are.", "The onsets share the error of HSE06's gap. We have no test on such magnets, and in our tests on four magnetic dioxides of actinides HSE06 missed the measured gap by 0.3 eV on average.", "The remaining notes are on the crystal's structure and ground state.", "The ground state's moments on uranium are the spins alone, without the orbital moments that spin–orbit coupling brings. The real moments on uranium, and their order, may be quite different, or they may vanish.", "In our tests on oxides, the gap in r²SCAN with a U missed measured ones by 0.5 eV on average, and was about as often too wide as too narrow.", "With spin–orbit coupling a gap in r²SCAN+U is usually too narrow, so it needn't be nearer the real one than the gap without.", "r²SCAN+U can choose the wrong magnetic order, or give one to a crystal that really has none."], "values": {"refractive_index_at_long_wavelengths": 2.27, "electronic_permittivity": 5.16, "refractive_index_at_589_nm": 2.73, "refractive_index_at_589_nm_by_polarisation": {"across c": 2.62, "along c": 2.95}, "birefringence_at_long_wavelengths": 0.037, "birefringence_at_589_nm": 0.335, "abbe_number": null, "onset_of_direct_absorption_at_1_per_μm_eV": 1.88, "onset_above_band_gap_eV": 0.2, "onset_of_direct_absorption_at_10_per_μm_eV": 1.99, "direct_absorption_at_589_nm_per_μm": 30, "efficiency_of_an_ideal_solar_cell_0.5_μm_thick_by_direct_absorption_percent": 20.9}, "structure": {"cell": {"a": 6.039, "c": 7.461}, "sites": [["Ba", "1a", 0, 0, 0], ["Ba", "2d", "1/3", "2/3", 0.3484], ["U", "2d", "1/3", "2/3", 0.8214], ["V", "1b", 0, 0, 0.5], ["O", "3e", 0.5, 0, 0], ["O", "6i", 0.1659, 0.8341, 0.6649]], "relaxed_in": "r²SCAN+U (U = 1 eV on uranium and 1 eV on V)", "starting_structure": "a calculated one from the Alexandria database"}, "ground_state": {"method": "r²SCAN+U", "program": "dft", "energy_above_hull_meV_per_atom": 7, "magnetic_order": "antiferromagnetic"}, "notes_on_the_results": {"notes": ["Every transition is moved up by 0.77 eV, which makes the least direct gap 1.85 eV, as in HSE06. The band gap in HSE06 is 1.67 eV, and without phonons nothing is absorbed between the two.", "The transition across r²SCAN+U's least direct gap is forbidden or nearly so: its Kane energy 2|p|²/m is under 0.01 eV. No transition at that point up to 3.0 eV higher has a mean Kane energy of 1 eV.", "The polarisations' onsets lie close together: their spread, from where one reaches 1 per μm to where all do, is 0.03 eV.", "Up to 9 eV, the mean ε₂, smoothed by 0.1 eV, has 5 peaks, of which the lowest in energy and the most prominent are 5.6 at 2.1 eV, 3.3 at 5.4 eV, 3.7 at 6.5 eV and 7.9 at 8.4 eV.", "Light of 589 nm lies above the direct gap, so the index there is the real part of a complex one, which we haven't tested and which can change fast with the wavelength. The mean index doesn't rise from 656 nm to 486, where it is 2.96 and 1.57, so it has no Abbe number.", "Sunlight (AM1.5G) offers 23.2 mA/cm² above the band gap of 1.67 eV, of which a film 500 nm thick on a mirror, with no reflection at its front, absorbs 16.6 by direct transitions. With only the radiative loss of a perfect absorber with that gap, a film's efficiency would be 20.9%."]}, "run_times": {"this_property": ["HSE06 single point with band energies, 2 runs (30 atoms, 36 k-points, bands at 3 k-points, spin-polarised): 8.5 to 8.9 min each on 32 vCPUs (Intel Xeon).", "PBEsol+U single point, 2 runs (30 atoms, 9 k-points, spin-polarised): 21 to 26 s each on 4 vCPUs (Intel Xeon).", "PBEsol+U search for the lowest filling of the orbitals (30 atoms, 9 k-points, spin-polarised, light settings): 74 s on 4 vCPUs (Intel Xeon).", "r²SCAN+U single point with independent-particle optics, 2 runs (30 atoms, 72 k-points, spin-polarised): 22 s (1 k-point for the optics, 128 empty bands) and 27 min (185 empty bands, k·p interpolation between the k-points) on 16 vCPUs (AMD EPYC).", "Together these used 17 vCPU-hours."]}}